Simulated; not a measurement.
{"formula": "CaSn2GeTe4", "space_group": "P2/m", "property": "dielectric response", "method": {"name": "r²SCAN perturbation theory for the field, and r²SCAN+rVV10 finite displacements for the vibrations, at 0 K", "program": "dft", "known_error": "In our tests against measurements, in r²SCAN, electronic permittivities of main-group and closed-shell compounds were typically 4% too high (65 crystals)."}, "notes": ["In our tests on crystals that have gaps under 1.5 eV and no Pb or Bi, the electronic permittivity was up to 40% off.", "The indices and the reflectance, at normal incidence, hold well below the gap and above the vibrations, and the polarisability is by Clausius and Mossotti's relation. A single permittivity is a mean over directions, and the single index and the reflectance follow from the mean electronic permittivity. The principal indices are listed lowest first, and the birefringence is their spread.", "Tensors have x along a and y in the plane of a and b, and a Born tensor is that of the atom at its site's listed position, with a row for each direction of the field. An element's sites are numbered in the structure's order.", "The listed frequencies are harmonic, at Γ and transverse, with each degenerate set given once, and a negative one is imaginary. Stability away from Γ wasn't calculated.", "The remaining notes are on the crystal's structure and ground state.", "The ground state's two gaps alone don't show whether spin–orbit coupling has inverted the bands.", "With spin–orbit coupling a gap in r²SCAN+rVV10 is usually too narrow, unless the bands are inverted, so it needn't be nearer the real one than the gap without."], "caution": "Some of these results are doubtful; see the notes after them.", "structure": {"cell": {"a": 7.672, "b": 4.413, "c": 7.689, "beta": 109.41}, "sites": [["Ca", "1a", 0, 0, 0], ["Sn", "1e", 0.5, 0.5, 0], ["Sn", "1g", 0.5, 0, 0.5], ["Ge", "1f", 0, 0.5, 0.5], ["Te", "2m", 0.238, 0, 0.7386], ["Te", "2n", 0.2428, 0.5, 0.2552]], "relaxed_in": "r²SCAN+rVV10", "starting_structure": "a calculated one from the Alexandria database"}, "values": {"static_permittivity": null, "electronic_permittivity": 26.7, "ionic_permittivity": null, "refractive_index": 5.16, "principal_refractive_indices": [4.988, 5.229, 5.268], "birefringence": 0.28, "reflectance_below_the_gap": 0.456, "electronic_polarisability_Å3_per_formula_unit": 52.5, "static_permittivity_tensor": null, "electronic_permittivity_tensor": [[26.0, 0, 1.2], [0, 27.8, 0], [1.2, 0, 26.2]], "born_charges_e": [{"site": "Ca", "mean": 2.21, "tensor": [[2.0, 0, 0.17], [0, 1.96, 0], [0.13, 0, 2.66]]}, {"site": "Sn1", "mean": 7.2, "tensor": [[6.59, 0, 0.11], [0, 6.85, 0], [0.16, 0, 8.16]]}, {"site": "Sn2", "mean": 4.21, "tensor": [[4.4, 0, -0.21], [0, 4.93, 0], [-0.19, 0, 3.31]]}, {"site": "Ge", "mean": 8.05, "tensor": [[8.43, 0, 0.22], [0, 8.52, 0], [0.16, 0, 7.19]]}, {"site": "Te1", "mean": -6.08, "tensor": [[-5.04, 0, -1.53], [0, -7.14, 0], [-1.61, 0, -6.06]]}, {"site": "Te2", "mean": -4.76, "tensor": [[-5.67, 0, 1.39], [0, -3.99, 0], [1.48, 0, -4.6]]}], "infrared_active_frequencies_cm-1": [-77, -76, -73, 44, 45, 60, 72, 74, 78, 79, 128, 133, 173, 181, 192], "permittivity_that_each_adds": null, "other_optical_frequencies_cm-1": [88, 92, 100, 106, 109, 121], "highest_polar_longitudinal_frequency_cm-1": 199}, "ground_state": {"method": "r²SCAN+rVV10", "program": "dft", "energy_above_hull_meV_per_atom": 60, "magnetic_order": "none"}, "notes_on_the_results": {"notes": ["The least direct gap is only 0.51 eV in r²SCAN+rVV10, whose gaps are usually too narrow, so the electronic permittivity and the figures that grow with it may be too large. In our tests r²SCAN's ε∞ was 7% above measurement in GaAs, but 29% in Cu₂O, whose band edge has d states.", "The static permittivity is too unsure to count as a result. A vibration at Γ is imaginary, at 77i cm⁻¹, so in r²SCAN+rVV10 the crystal would distort, unless zero-point motion or heat holds it. The ions' response holds only at a minimum. Moving the atoms along the vibration at 77i cm⁻¹ would lower the space group to P2. From the electrons and the real vibrations alone, the static permittivity would be 40.3 along b, and from 33.2 to 36.0 in the plane of a and c, with a mean of 36.5. That leaves out a polar vibration that came out imaginary or at zero, so a real crystal's value may be far higher for a field along that vibration's dipole.", "The lowest optical vibration's kinetic energy is 49% Ge, 31% Te and 19% Sn, and the highest one's 86% Ca.", "By site, the lowest vibration's kinetic energy is 49% Ge, 30% Te1 and 19% Sn1.", "Spin–orbit coupling more than halves the gap in r²SCAN+rVV10, so these values, which leave it out, may be far off.", "The structure's symmetry forbids piezoelectricity.", "The remaining notes are on the crystal's structure and ground state.", "In r²SCAN+rVV10, a gap as narrow as this crystal's is often half the real one, or less."]}, "run_times": {"this_property": ["r²SCAN+rVV10 finite-difference Γ-point phonons with their ground state (8 atoms, 144 k-points): 4.8 min on 16 vCPUs (Intel Xeon).", "r²SCAN DFPT permittivity and Born charges with their ground state (8 atoms, 144 k-points, 2,240-point non-uniform k-mesh for the field's response in a reduced basis): 35 min on 16 vCPUs (Intel Xeon).", "Together these used 11 vCPU-hours."]}}